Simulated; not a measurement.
{"formula": "MnAu2Sn6", "space_group": "Immm", "property": "magnetic moments under pressure", "method": {"name": "r²SCAN, from cells of slightly less and more volume with the shape and atoms relaxed, at 0 K", "program": "dft", "known_error": "In our tests of r²SCAN on three strongly magnetic metals, the net moment's fall with pressure was within 12% of the measured one in two of them, but three times too small in YFe₂, and in 29 crystals whose d ln m/d ln V was 1 or more, another meta-GGA found no magnetic order in half, and typically differed by a factor of two in the rest."}, "notes": ["The values leave out spin–orbit coupling.", "The remaining notes are on the crystal's structure and ground state.", "r²SCAN puts grey tin, the reference for Sn, about 0.1 eV per atom too far below white tin, the metal (against the real difference in Mehl et al., arXiv:2010.07168). So a metal's formation energy can be about 0.1 eV too high for each Sn atom, as our fit to measured intermetallics also finds, with a wide scatter. That changes its energy above the hull only where elemental Sn is a competing phase.", "r²SCAN can give a metal moments that are too large, or that the real one lacks, and can choose the wrong order."], "structure": {"cell": {"a": 4.482, "b": 6.601, "c": 14.951}, "sites": [["Mn", "2a", 0, 0, 0], ["Au", "4i", 0, 0, 0.3248], ["Sn", "4h", 0, 0.2328, 0.5], ["Sn", "8l", 0, 0.2373, 0.1615]], "relaxed_in": "r²SCAN", "starting_structure": "a calculated one from the Alexandria database"}, "values": {"log_moment_slope_with_log_volume": 0.81, "hydrostatic_bulk_modulus_GPa": 65.3}, "ground_state": {"method": "r²SCAN", "program": "dft", "energy_above_hull_meV_per_atom": 96, "magnetic_order": "ferromagnetic"}, "notes_on_the_results": {"notes": ["With 2% less and more volume (steps of 0.02 in ln V), and the shape and atoms relaxed, in the same magnetic order, the pressure changes by +1.37 and −1.24 GPa, which is a bulk modulus of 65.3 GPa. Each 1% of volume changes a by 0.29%, b by 0.35% and c by 0.37%.", "The integral of the spin density's size, which is 0.51 μB per atom, changes by −1.64% when squeezed and by +1.58% when stretched, so d ln m/d ln V is 0.81. The net moment changes by −0.045 and +0.043 μB per formula unit."]}, "run_times": {"this_property": ["r²SCAN relaxation in a fixed cell, 8 runs (9 atoms, 384 k-points, spin-polarised): from 20 s (2 steps) to 47 s (3 steps) on 16 vCPUs (Intel Xeon), summing to 4.2 min."]}}